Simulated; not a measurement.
{"formula": "CoGa2Se4", "space_group": "I-4", "property": "shifts of the vibrations at Γ with pressure", "method": {"name": "harmonic modes at Γ, from force constants by displacements in r²SCAN, in cells with 2% less and more volume, with the shape and atoms relaxed, in the same magnetic order", "program": "The DFT code, with our own scripts for the modes and their slopes", "known_error": "We haven't tested a magnet's slopes against measurement, but in 14 insulators without moments, half of 62 measured slopes, all under 10 cm⁻¹ per GPa, were met within 0.4."}, "notes": ["A Grüneisen parameter is −d ln ν/d ln V, and a slope is that times the frequency over the bulk modulus, both at zero pressure and 0 K.", "In our tests, two codes' Grüneisen parameters differed by up to 0.15 for lines above 170 cm⁻¹, and mostly by up to 0.4 for those from 90 to 150, and none under 90 was compared. For a line near 90 cm⁻¹ that pressure softens fast, they were −5.9 and −4.4.", "Polar modes are taken at their transverse frequencies.", "The magnetic order lowers the symmetry, and so splits some lines. Their means are given.", "The remaining notes are on the crystal's structure and ground state.", "r²SCAN can choose the wrong magnetic order, or give one to a crystal that really has none."], "caution": "The crystal's structure or ground state is in some doubt; see the notes after the results.", "values": {"highest_mode_slope_cm-1_per_GPa": 5.4, "highest_mode_gruneisen_parameter": 0.94, "least_gruneisen_parameter_of_modes_from_50_cm-1": 0.0, "modes": [{"frequency_cm-1": 88, "symmetry": "E", "allowed_in": "Raman and infrared", "gruneisen_parameter": 0.1, "slope_cm-1_per_GPa": 0.2, "kinetic_energy_and_motion": "Se 67%, Ga 22%"}, {"frequency_cm-1": 101, "symmetry": "B", "allowed_in": "Raman and infrared", "gruneisen_parameter": 0.3, "slope_cm-1_per_GPa": 0.6, "kinetic_energy_and_motion": "Se 44%, Ga 31%, Co 25%"}, {"frequency_cm-1": 105, "symmetry": "E", "allowed_in": "Raman and infrared", "gruneisen_parameter": 0.0, "slope_cm-1_per_GPa": 0.0, "kinetic_energy_and_motion": "Se 53%, Ga 36%"}, {"frequency_cm-1": 128, "symmetry": "B", "allowed_in": "Raman and infrared", "gruneisen_parameter": 0.2, "slope_cm-1_per_GPa": 0.7, "kinetic_energy_and_motion": "Se 62%, Ga 36%"}, {"frequency_cm-1": 139, "symmetry": "A", "allowed_in": "Raman", "gruneisen_parameter": 1.4, "slope_cm-1_per_GPa": 4.3, "kinetic_energy_and_motion": "Se 100%"}, {"frequency_cm-1": 181, "symmetry": "A", "allowed_in": "Raman", "gruneisen_parameter": 0.9, "slope_cm-1_per_GPa": 3.7, "kinetic_energy_and_motion": "Se 100%"}, {"frequency_cm-1": 202, "symmetry": "A", "allowed_in": "Raman", "gruneisen_parameter": 0.72, "slope_cm-1_per_GPa": 3.3, "kinetic_energy_and_motion": "Se 100%; stretches Ga–Se"}, {"frequency_cm-1": 221, "symmetry": "E", "allowed_in": "Raman and infrared", "gruneisen_parameter": 1.22, "slope_cm-1_per_GPa": 6.2, "kinetic_energy_and_motion": "Co 56%, Se 28%, Ga 16%; stretches Co–Se"}, {"frequency_cm-1": 229, "symmetry": "B", "allowed_in": "Raman and infrared", "gruneisen_parameter": 0.64, "slope_cm-1_per_GPa": 3.3, "kinetic_energy_and_motion": "Ga 49%, Se 48%; stretches Ga–Se"}, {"frequency_cm-1": 236, "symmetry": "E", "allowed_in": "Raman and infrared", "gruneisen_parameter": 1.04, "slope_cm-1_per_GPa": 5.6, "kinetic_energy_and_motion": "Se 51%, Ga 40%; stretches Ga–Se"}, {"frequency_cm-1": 244, "symmetry": "B", "allowed_in": "Raman and infrared", "gruneisen_parameter": 1.32, "slope_cm-1_per_GPa": 7.4, "kinetic_energy_and_motion": "Se 58%, Ga 26%, Co 16%; stretches Ga–Se and Co–Se"}, {"frequency_cm-1": 245, "symmetry": "E", "allowed_in": "Raman and infrared", "gruneisen_parameter": 0.8, "slope_cm-1_per_GPa": 4.5, "kinetic_energy_and_motion": "Ga 59%, Se 39%; stretches Ga–Se"}, {"frequency_cm-1": 250, "symmetry": "B", "allowed_in": "Raman and infrared", "gruneisen_parameter": 0.94, "slope_cm-1_per_GPa": 5.4, "kinetic_energy_and_motion": "Co 43%, Ga 31%, Se 27%; stretches Co–Se and Ga–Se"}], "bulk_modulus_GPa": 44, "percent_change_of_axes_for_1_percent_of_volume": {"a": 0.36, "c": 0.28}}, "structure": {"cell": {"a": 5.534, "c": 10.927}, "sites": [["Co", "2a", 0, 0, 0], ["Ga", "2b", 0, 0, 0.5], ["Ga", "2c", 0, 0.5, 0.25], ["Se", "8g", 0.2387, 0.2596, 0.8698]], "relaxed_in": "r²SCAN", "starting_structure": "a calculated one from the Alexandria database"}, "ground_state": {"method": "r²SCAN", "program": "dft", "energy_above_hull_meV_per_atom": 0, "magnetic_order": "antiferromagnetic"}, "notes_on_the_results": {"notes": ["A separate calculation of its harmonic spectrum, by frozen waves, found no imaginary mode at its own wavevectors.", "The remaining notes are on the crystal's structure and ground state.", "Without a U, the gap in r²SCAN of a compound with moments on an open d shell can be several times too narrow."]}, "run_times": {"this_property": ["r²SCAN relaxation in a fixed cell, 9 runs (14 atoms, 126 k-points, spin-polarised): from 50 s (1 step) to 99 s (4 steps) on 16 vCPUs (AMD EPYC), summing to 13 min.", "r²SCAN finite-difference Γ-point phonons with their ground state, 3 runs (14 atoms, 80 k-points, spin-polarised): 7.3 to 33 min each on 16 vCPUs, summing to 55 min.", "Together these used 18 vCPU-hours."]}}